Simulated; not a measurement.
{"formula": "Pb2O(OH)I", "space_group": "C2/m", "property": "band gap under pressure", "method": {"name": "r²SCAN+rVV10, from cells of slightly less and more volume with the shape and atoms relaxed, at 0 K", "program": "dft", "known_error": "In our tests of r²SCAN on nine mostly stiff crystals without moments, the gap's dE/d ln V was on average 1.0 eV from the measured one and its dE/dP 7 meV per GPa, though a soft crystal's error per GPa can be many times that."}, "notes": ["Its molecules, chains or layers are only weakly bound to one another, so the modulus, and any slope per GPa, is rough.", "The slopes leave out spin–orbit coupling, which can change them.", "The remaining notes are on the crystal's structure and ground state.", "The gap in r²SCAN+rVV10 is typically 20 to 30% too narrow, by our tests.", "With spin–orbit coupling a gap in r²SCAN+rVV10 is usually too narrow, so it needn't be nearer the real one than the gap without."], "caution": "Some of these results are doubtful; see the notes after them.", "values": {"gap_slope_with_pressure_meV_per_GPa": null, "gap_slope_with_log_volume_eV": null, "least_direct_gap_slope_with_log_volume_eV": null, "hydrostatic_bulk_modulus_GPa": 12.3}, "structure": {"cell": {"a": 15.592, "b": 4.112, "c": 9.867, "beta": 109.09}, "sites": [["Pb", "4i", 0.1657, 0, 0.0479], ["Pb", "4i", 0.176, 0, 0.6501], ["O", "4i", 0.2429, 0, 0.3289], ["O", "4i", 0.2482, 0, 0.8898], ["H", "4i", 0.1839, 0, 0.3429], ["I", "4i", 0.0115, 0, 0.2737]], "relaxed_in": "r²SCAN+rVV10", "starting_structure": "a calculated one from the Materials Project"}, "ground_state": {"method": "r²SCAN+rVV10", "program": "dft", "energy_above_hull_meV_per_atom": 116, "band_gap_eV": 2.28, "band_gap_with_spin_orbit_eV": 1.95, "magnetic_order": "none"}, "notes_on_the_results": {"notes": ["With 2% less and more volume (steps of 0.02 in ln V), and the shape and atoms relaxed, the pressure changes by +0.27 and −0.22 GPa, which is a bulk modulus of 12.3 GPa. Each 1% of volume changes a by 0.05%, b by 0.43% and c by 0.73%, and the angles too.", "The r²SCAN+rVV10 gap changes by +1 meV when squeezed and by +19 meV when stretched. Those make no single slope. The squeezed side alone gives a dE/d ln V of −0.04 eV and the stretched side 0.93, and neither counts as a result.", "The least direct gap changes by +5 meV when squeezed and by +15 meV when stretched. Those make no single slope. The squeezed side alone gives a dE/d ln V of −0.24 eV and the stretched side 0.77, and neither counts as a result.", "A small strain leads to a lower energy, so the structure may be unstable, and these results are for it with its symmetry kept.", "The remaining notes are on the crystal's structure and ground state.", "Started from a learned potential's guess instead, DFT relaxes the crystal into another form, with space group C2/m and 25.16 Å³ per atom, which is 6 meV per atom lower, and which the energy above the hull doesn't count."]}, "run_times": {"this_property": ["r²SCAN+rVV10 relaxation in a fixed cell, 9 runs (12 atoms, 135 k-points): from 9 s (1 step) to 44 s (5 steps) on 16 vCPUs, summing to 3.6 min.", "r²SCAN+rVV10 single point with band energies, 3 runs (12 atoms, 36 k-points, bands at 38 k-points): 6 to 7 s each on 16 vCPUs (AMD EPYC), summing to 20 s.", "Together these used 62 vCPU-minutes."]}}